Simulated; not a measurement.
{"series": "Knocking atoms off bare Si(100), with buckled dimers (p(2×2)), then modified (added HBr: 4 in the cell, or 3.4 per nm²), along the normal", "what_changes": "the kicked atoms", "about": "These values are gathered from the members' own records, and the series may have further members that aren't given here. A pair of members is compared in the methods that have both. The methods disagree on it if two put it in opposite orders, each by more than any stated margin, and it's otherwise too close to tell if one is within that margin. Signs are counted likewise. A percentage is null where the mean size is within the margin. Agreement between methods doesn't show that they're right.", "quantities": [{"quantity": "the least kick that takes it off, in eV", "methods_and_checks": ["Molecular dynamics in r²SCAN in VASP, on few k-points, with each threshold found to within 3%. Where surfaces are compared, each has one site, chosen for its few bonds to the host, and beside a foreign atom if any is. It needn't be the easiest site. A group's atoms all get the same velocity, and the threshold for a recoil of just one of them could be quite different. A sample was searched again in other functionals. Three thresholds in r²SCAN were checked against electron-beam damage. A threshold's largest part is the energy to free an atom, which was checked by 24 elements' cohesive energies, without zero-point or spin–orbit terms. In r²SCAN those are a mean of 0.36 eV (6%) off, and the differences between elements 0.51 eV (25%), of which 94% have the right sign. The three thresholds meet the marks that were set beforehand, but those differences miss theirs, of 20%, so a comparison between elemental solids is rough."], "members": [{"member": "Br from atom 78, with 1 bond to Si", "r²SCAN": 4.88}, {"member": "H from atom 72, with 1 bond to Si", "r²SCAN": 3.62}, {"member": "SiBr from atom 64, with 3 bonds to Si", "note": "A weaker kick tears the group apart, so this doesn't show how strongly its leading atom is held. Its own record lists doubts.", "r²SCAN": 18.5}]}, {"quantity": "the frozen removal energy, in eV", "methods_and_checks": ["In VASP, on few k-points. The energy to take the kicked atoms far away with every atom frozen, theirs and the slab's, as single points on the r²SCAN structure. The slab and the free atoms are each neutral, and each the lowest that a few starting spins led to. The other methods start from r²SCAN's electronic states, and only rVV10 has long-range dispersion. Nothing relaxes, so it's more than a desorption energy. It can't be measured."], "members": [{"member": "Br from atom 78, with 1 bond to Si", "r²SCAN": 3.65, "r²SCAN+rVV10": 3.78, "PBEsol": 3.84, "RPBE": 3.33, "HSE06": 3.6}, {"member": "H from atom 72, with 1 bond to Si", "r²SCAN": 3.52, "r²SCAN+rVV10": 3.53, "PBEsol": 3.52, "RPBE": 3.35, "HSE06": 3.5}, {"member": "SiBr from atom 64, with 3 bonds to Si", "note": "Its own record lists doubts.", "r²SCAN": 6.4, "r²SCAN+rVV10": 6.66, "PBEsol": 6.41, "RPBE": 5.64, "HSE06": 6.47}], "agreement": {"margin": 0.1, "all methods": {"on_each_member's_sign": {"agree": 3, "disagree": 0}, "on_each_pair's_order": {"agree": 2, "disagree": 0, "too_close_to_tell": 1}}, "r²SCAN+rVV10 against r²SCAN": {"on_each_member's_sign": {"agree": 3, "disagree": 0}, "on_each_pair's_order": {"agree": 3, "disagree": 0}, "mean_difference": 0.133, "mean_absolute_difference_as_percent_of_the_mean_size": 2.9, "mean_absolute_difference_in_changes_between_members_as_percent_of_their_mean_size": 8.7}, "PBEsol against r²SCAN": {"on_each_member's_sign": {"agree": 3, "disagree": 0}, "on_each_pair's_order": {"agree": 3, "disagree": 0}, "mean_difference": 0.0667, "mean_absolute_difference_as_percent_of_the_mean_size": 1.5, "mean_absolute_difference_in_changes_between_members_as_percent_of_their_mean_size": 6.6}, "RPBE against r²SCAN": {"on_each_member's_sign": {"agree": 3, "disagree": 0}, "on_each_pair's_order": {"agree": 2, "disagree": 0, "too_close_to_tell": 1}, "mean_difference": -0.417, "mean_absolute_difference_as_percent_of_the_mean_size": 9.2, "mean_absolute_difference_in_changes_between_members_as_percent_of_their_mean_size": 20.5}, "HSE06 against r²SCAN": {"on_each_member's_sign": {"agree": 3, "disagree": 0}, "on_each_pair's_order": {"agree": 2, "disagree": 0, "too_close_to_tell": 1}, "mean_difference": 0.0, "mean_absolute_difference_as_percent_of_the_mean_size": 1.0, "mean_absolute_difference_in_changes_between_members_as_percent_of_their_mean_size": 4.2}}}]}